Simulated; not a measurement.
{"formula": "Mg2ZrTiN4", "space_group": "P2/m", "property": "electronic permittivity and Born charges", "method": {"name": "HSE06 perturbation theory, with the ions held, on the structure from r²SCAN", "program": "dft", "known_error": "In our tests of HSE06 on 19 crystals without moments, the electronic permittivity was typically 2% from the measured one, and at worst 35% too low."}, "notes": ["The indices and the reflectance, at normal incidence, hold well below the gap and above the vibrations, and the polarisability is by Clausius and Mossotti's relation. A single permittivity is a mean over directions, and the single index and the reflectance follow from the mean electronic permittivity. The principal indices are listed lowest first, and the birefringence is their spread.", "Tensors have x along a and y in the plane of a and b, and a Born tensor is that of the atom at its site's listed position, with a row for each direction of the field. An element's sites are numbered in the structure's order."], "caution": "Some of these results are doubtful; see the notes after them.", "values": {"electronic_permittivity": 7.97, "refractive_index": 2.82, "principal_refractive_indices": [2.481, 2.974, 2.984], "birefringence": 0.502, "reflectance_below_the_gap": 0.227, "electronic_polarisability_Å3_per_formula_unit": 14.2, "electronic_permittivity_tensor": [[6.47, 0, -0.87], [0, 8.9, 0], [-0.87, 0, 8.52]], "born_charges_e": [{"site": "Mg1", "mean": 2.43, "tensor": [[3.0, 0, 0.31], [0, 1.96, 0], [0.32, 0, 2.33]]}, {"site": "Mg2", "mean": 2.17, "tensor": [[2.93, 0, 0.45], [0, 1.85, 0], [0.39, 0, 1.72]]}, {"site": "Zr", "mean": 5.27, "tensor": [[3.16, 0, -1.18], [0, 6.03, 0], [-0.95, 0, 6.63]]}, {"site": "Ti", "mean": 5.39, "tensor": [[3.59, 0, -1.11], [0, 6.97, 0], [-1.29, 0, 5.6]]}, {"site": "N1", "mean": -3.76, "tensor": [[-3.3, 0, 0.57], [0, -3.88, 0], [0.6, 0, -4.11]]}, {"site": "N2", "mean": -3.87, "tensor": [[-3.05, 0, 0.19], [0, -4.53, 0], [0.16, 0, -4.03]]}]}, "structure": {"cell": {"a": 5.369, "b": 3.12, "c": 5.392, "beta": 109.52}, "sites": [["Mg", "1a", 0, 0, 0], ["Mg", "1f", 0, 0.5, 0.5], ["Zr", "1e", 0.5, 0.5, 0], ["Ti", "1g", 0.5, 0, 0.5], ["N", "2m", 0.2637, 0, 0.7444], ["N", "2n", 0.2678, 0.5, 0.2653]], "relaxed_in": "r²SCAN", "starting_structure": "a calculated one from the Alexandria database"}, "ground_state": {"method": "r²SCAN", "program": "dft", "energy_above_hull_meV_per_atom": 39, "magnetic_order": "none"}, "notes_on_the_results": {"notes": ["Those differ slightly, which adds to the error of any difference between the runs, and can by itself fail a check.", "The field's k-mesh was a little too coarse. So HSE06's response is corrected by two thirds of the change that r²SCAN shows from that mesh to a converged one, since HSE06's electronic permittivity changed by about that share in our tests. Uncorrected, the mean electronic permittivity is 7.79.", "Where the gap without exact exchange is narrow or closed, as it is here, HSE06's electronic permittivity can be far off.", "The structure's stability wasn't tested in HSE06. In r²SCAN a vibration at Γ is imaginary, at 190i cm⁻¹.", "The remaining notes are on the crystal's structure and ground state.", "At its size, the gap in r²SCAN is typically 20 to 40% too narrow, by our tests, and can be under half the real one."]}, "run_times": {"this_property": ["HSE06 single point (8 atoms, 96 k-points): 11 s on 16 vCPUs (Intel Xeon).", "HSE06 DFPT permittivity and Born charges with their ground state (8 atoms, 96 k-points): 5.1 min on 16 vCPUs (Intel Xeon).", "r²SCAN DFPT permittivity and Born charges with their ground state (8 atoms, 96 k-points): 28 s on 16 vCPUs (Intel Xeon).", "r²SCAN DFPT permittivity and Born charges with their ground state (8 atoms, 250 k-points, further k-points of its own for the field's response): 29 s on 16 vCPUs (AMD EPYC).", "Together these used 99 vCPU-minutes."]}}